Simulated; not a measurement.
{"formula": "KCeNiS3", "space_group": "Cmcm", "property": "a calculation that gave no result", "of": {"calculation": "a fit to the energies of spin orders", "settings": {"transition": "Curie"}}, "method": {"name": "a fit to the energies of spin orders, for the crystal as relaxed in r²SCAN", "program": "The DFT code for the ground state"}, "notes": ["The remaining notes are on the crystal's structure and ground state.", "r²SCAN leaves the 4f electron of trivalent Ce at the Fermi level, which can make an insulator a metal. A partly filled 4f shell has several states in r²SCAN, and a calculation can end in one that is up to 0.1 eV per atom above the lowest.", "r²SCAN's large moments can open a gap in a chalcogenide or pnictide of Fe, Co or Ni that is really a metal, as FeSe is, though a real gap may also be over twice as wide.", "r²SCAN can choose the wrong magnetic order, or give one to a crystal that really has none."], "caution": "The crystal's structure or ground state is in some doubt; see the notes after the results.", "structure": {"cell": {"a": 4.035, "b": 13.584, "c": 10.593}, "sites": [["K", "4c", 0, 0.2589, 0.25], ["Ce", "4a", 0, 0, 0], ["Ni", "4c", 0, 0.5348, 0.25], ["S", "4c", 0, 0.9471, 0.25], ["S", "8f", 0, 0.3749, 0.5706]], "relaxed_in": "r²SCAN", "starting_structure": "a calculated one from the Alexandria database"}, "ground_state": {"method": "r²SCAN", "program": "dft", "energy_above_hull_meV_per_atom": 40, "magnetic_order": "ferromagnetic", "kind_of_order_is_decided_in_this_method": false}, "notes_on_the_results": {"notes": ["The calculation in r²SCAN gave no ordering temperature. The couplings were to be fitted to the energies of collinear orders. 14 runs were made, in cells of up to 24 atoms, of which 12 are left out, for moments that changed their sizes or directions. The k-meshes have 40 to 80 points. That leaves too few to fix the couplings, so there are no values. Spins that turn over or change size with their order don't follow a Heisenberg model.", "The remaining notes are on the crystal's structure and ground state.", "The magnetic order is undecided, since the lowest states are too close to rank with confidence.", "Its Ce comes out tetravalent, with no moment, which is doubtful in a compound without N, O, F or Cl: in our tests Ce was trivalent in all 30 such compounds that had a gap and a measured structure, though most of their formulas ask for that. So the real crystal, if it exists, may have moments on Ce, and then a narrower gap or none, whatever the method's usual error."]}, "run_times": {"this_calculation": ["r²SCAN single point, 3 runs (12 atoms, 80 k-points, spin-polarised): 44 to 49 s each on 4 vCPUs (Intel Xeon), summing to 2.3 min.", "r²SCAN single point, 11 runs (spin-polarised): from 20 s (12 atoms, 80 k-points) to 54 s (24 atoms, 40 k-points) on 16 vCPUs, summing to 5.8 min.", "Together these used 1.7 vCPU-hours."]}}